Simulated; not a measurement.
{"formula": "Li2ZnSnO4", "space_group": "Pc", "property": "orbital make-up of the electronic states", "method": {"name": "r²SCAN, with Löwdin's projections of the states", "program": "our DFT code", "known_error": "In our tests on 61 crystals, our DFT code and VASP agreed within 0.05 eV on a centre and 1 point on a share nine times in ten, but another choice of orbitals often changes a share by 10 to 60% of itself, and typically moves a centre by 0.1 eV, or by 0.3 for an early metal's d and 0.7 for a metal's p."}, "notes": ["Our DFT code projects the states on free atoms' orbitals, made orthogonal by Löwdin's method, and our own script averages over energy, so counts and shares are approximate.", "A shell's centre is the mean energy of the middle 80% of its filled states, over all its element's atoms, and its marks are the means around their 10% and 90% points. Its count includes its share of the bonds, so a formally empty shell has one too.", "What a shell has below the lowest energy that is counted, as in the 2s bands of N, O and F, is left out, so its count can be short.", "In our tests against measurement (in arXiv:1505.05245 and arXiv:2007.11150), r²SCAN put the d states of Zn and Cd 1.6 to 3.2 eV too high.", "Energies are from the valence-band top, and states are counted down to −12 eV, or −17 for Zn 3d and Sn 5s. A shell may have gaps between its marks, so its centre is a mean and needn't be a level. Weight in a distant band can pull a mark far out, and the centre too.", "The shares of the highest filled and the lowest empty state are means over any states that are degenerate with them. Those within 0.3 eV can differ, since a flatter band nearby can outweigh that state.", "These states are calculated without spin–orbit coupling, which would split Sn 5p.", "The remaining notes are on the crystal's structure and ground state.", "The gap in r²SCAN is typically 20 to 30% too narrow, by our tests."], "caution": "Some of these results are doubtful; see the notes after them.", "structure": {"cell": {"a": 5.135, "b": 5.642, "c": 8.283, "beta": 128.31}, "sites": [["Li", "2a", 0, 0.1781, 0], ["Li", "2a", 0.2516, 0.3384, 0.7506], ["Zn", "2a", 0.7503, 0.3425, 0.2493], ["Sn", "2a", 0.4991, 0.1589, 0.5007], ["O", "2a", 0.1115, 0.1675, 0.4977], ["O", "2a", 0.3714, 0.3289, 0.2545], ["O", "2a", 0.6194, 0.1702, 0.0016], ["O", "2a", 0.865, 0.3293, 0.7465]], "relaxed_in": "r²SCAN", "starting_structure": "a guess, made by putting other elements into a known structure and scaling its cell"}, "values": {"filled_shells": {"Zn 3d": {"electrons_per_atom": 10.0, "centre_eV": -3.86, "lower_mark_eV": -4.6, "upper_mark_eV": -1.2}, "Sn 5s": {"electrons_per_atom": 0.7, "centre_eV": -5.69, "lower_mark_eV": -6.1, "upper_mark_eV": -3.6}, "Sn 5p": {"electrons_per_atom": 1.0, "centre_eV": -3.13, "lower_mark_eV": -4.6, "upper_mark_eV": -1.6}, "O 2p": {"electrons_per_atom": 5.2, "centre_eV": -1.86, "lower_mark_eV": -4.5, "upper_mark_eV": -0.4}}, "shares_within_0.3_eV_of_the_valence_band_top_percent": {"O 2p": 85, "Zn 3d": 12, "the rest": 2}, "shares_within_0.3_eV_of_the_conduction_band_bottom_percent": {"O 2p": 22, "Sn 5s": 16, "the rest": 62}, "shares_of_the_highest_filled_state_percent": {"O 2p": 88, "Zn 3d": 10, "the rest": 2}, "shares_of_the_lowest_empty_state_percent": {"O 2p": 19, "Sn 5s": 15, "the rest": 66}}, "ground_state": {"method": "r²SCAN", "program": "our DFT code", "energy_above_hull_meV_per_atom": 69, "magnetic_order": "none"}, "notes_on_the_results": {"notes": ["The rest of the states lies in shells that aren't named, such as most elements' outer s, or in no orbital, as between the atoms. At the conduction-band bottom it is so large that the named shells are a poor description. Most metals' empty p shells aren't projected on, so their neighbours' counts and shares take in part of that weight."]}, "run_times": {"this_property": ["Our DFT code, r²SCAN single point with density of states (16 atoms, 100 k-points, 990-point k-mesh for the density of states): 47 s on 16 vCPUs (Intel Xeon)."]}}